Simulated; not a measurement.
{"formula": "CsK2Sn2Cl7", "space_group": "Imm2", "property": "electric field gradients and quadrupole couplings", "method": {"name": "r²SCAN+rVV10", "program": "dft", "known_error": "In our tests on 74 crystals, 83 quadrupole couplings of various elements lay typically 10% from the measured ones, and within 25% four times in five, though small ones can be far off."}, "notes": ["The gradients are for atoms at rest. Vzz is the tensor's principal value of largest size. A coupling is the size of eQVzz/h, for the isotope's tabulated quadrupole moment Q (Stone, IAEA, INDC(NDS)-0833, 2021). A site's number counts its element's sites in the structure's order.", "Spin–orbit coupling is left out, which can move the gradients at and beside Sn. In our tests it moved some heavy elements' by next to nothing, and Bi's in Bi₂Se₃ by over half.", "The remaining notes are on the crystal's structure and ground state.", "The gap of a halide in r²SCAN+rVV10 is typically 25 to 35% too narrow, by our tests.", "With spin–orbit coupling a gap in r²SCAN+rVV10 is usually too narrow, so it needn't be nearer the real one than the gap without."], "caution": "Some of these results are doubtful; see the notes after them.", "values": {"sites": {"Cs": {"Vzz_1e21_V_per_m2": 2.2, "asymmetry": 0.84, "isotope": "133Cs", "quadrupole_coupling_size_MHz": 0.183, "highest_NQR_line_MHz": 0.036}, "K": {"Vzz_1e21_V_per_m2": 2.01, "asymmetry": 0.74, "isotope": "39K", "quadrupole_coupling_size_MHz": 2.93, "highest_NQR_line_MHz": 1.59}, "Sn": {"Vzz_1e21_V_per_m2": -12.5, "asymmetry": 0.46}, "Cl1": {"Vzz_1e21_V_per_m2": 11.2, "asymmetry": 0.02, "Vzz_axis": "along b (towards a neighbouring Sn)", "isotope": "35Cl", "quadrupole_coupling_size_MHz": 22.2, "highest_NQR_line_MHz": 11.1}, "Cl2": {"Vzz_1e21_V_per_m2": 10.9, "asymmetry": 0.14, "Vzz_axis": "along a (towards a neighbouring Sn)", "isotope": "35Cl", "quadrupole_coupling_size_MHz": 21.4, "highest_NQR_line_MHz": 10.8}, "Cl3": {"Vzz_1e21_V_per_m2": 4.2, "asymmetry": 0.19, "Vzz_axis": "towards a neighbouring Sn", "isotope": "35Cl", "quadrupole_coupling_size_MHz": 8.3, "highest_NQR_line_MHz": 4.17}, "Cl4": {"Vzz_1e21_V_per_m2": 12.3, "asymmetry": 0.06, "Vzz_axis": "towards a neighbouring Sn", "isotope": "35Cl", "quadrupole_coupling_size_MHz": 24.4, "highest_NQR_line_MHz": 12.2}}}, "structure": {"cell": {"a": 5.756, "b": 22.451, "c": 6.068}, "sites": [["Cs", "2a", 0, 0, 0], ["K", "4d", 0, 0.2631, 0.5752], ["Sn", "4d", 0, 0.3821, 1.0099], ["Cl", "2b", 0, 0.5, 0.9323], ["Cl", "4d", 0, 0.1167, 0.5278], ["Cl", "4d", 0, 0.2559, 1.0813], ["Cl", "4d", 0, 0.3991, 0.4189]], "relaxed_in": "r²SCAN+rVV10", "starting_structure": "a calculated one from the Alexandria database"}, "ground_state": {"method": "r²SCAN+rVV10", "program": "dft", "energy_above_hull_meV_per_atom": 50, "magnetic_order": "none"}, "notes_on_the_results": {"notes": ["By Löwdin's projections, Cl1's p orbital along the axis of Vzz holds 1.66 electrons, and the two across it 1.90 each on average; Cl2's p orbital along the axis of Vzz holds 1.69 electrons, and the two across it 1.92 each on average; Cl4's p orbital along the axis of Vzz holds 1.66 electrons, and the two across it 1.91 each on average. These counts move charge from anions to cations, so they compare only between sites with like neighbours, and to about 0.03 electron. In our tests such counts followed large changes of a gradient, but not always those of about 10%.", "Where the asymmetry is near 1, Vzz's sign and axis say little.", "The remaining notes are on the crystal's structure and ground state.", "The crystal's relaxation moved far from the starting structure."]}, "run_times": {"this_property": ["r²SCAN+rVV10 single point with electric field gradients (12 atoms, 100 k-points): 50 s on 4 vCPUs (Intel Xeon).", "r²SCAN+rVV10 single point (12 atoms, 100 k-points): 82 s on 4 vCPUs (Intel Xeon).", "Together these used 8.8 vCPU-minutes."]}}